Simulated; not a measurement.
{"material": "amorphous Y₀.₈Zr₀.₂O₁.₆ on 4H-SiC", "family": "amorphous insulators on GaN and silicon carbide", "design": {"channel": "4H-SiC", "host": "Y", "guest": "Zr", "share": 0.2, "nitrogen": 0}, "what": "one cell of amorphous Y₀.₈Zr₀.₂O₁.₆", "formula": "Y32Zr8O64", "method": "Quenched from the melt with the learned potential PET-MAD, which also gave the vibrations, and relaxed with its cell in r²SCAN (our DFT code). The gap with vibrations is from one snapshot, so its difference from the gap at rest is noisy. A gap is at Γ. It passes over one filled level for every 20 anions, and up to as many empty ones that are spread over fewer than ten atoms. The optical permittivity is from r²SCAN in VASP.", "check_against_measurements": {"summary": "Barriers for holes were compared with 18 photoemission values from three groups, mostly of simple oxides on GaN. A change of insulator within one group's values was 0.63 eV off, against 1.03 eV for predicting no change, but among the metal oxides alone it was hardly better than predicting no change. Barriers for electrons failed the same check (1.6 eV off, no better than no change), and oxynitrides, the interface's own dipole and the other properties are unchecked.", "properties": {"barrier for holes": {"bar": "missed, with an error in a change of 0.63 eV, where 0.5 was allowed and predicting no change gives 1.03", "least_change_taken_as_resolved": "0.65 eV"}}, "failed": {"barrier for electrons": "an error in a change of 1.63 eV, against a bar of 0.50 and 1.60 for predicting no change"}}, "known_limit": "Against 12 measured cases on GaN and SiC, ten of this method's conduction edges were within about 0.8 eV, as often high as low. MgO's was about 3 eV too low, and that of an oxide of Al and Ti 1.5 eV too high. So a change in the barrier for electrons between insulators was no better than predicting none.", "caveats": ["By our own rule, a cell is partly crystallised if its cations' strongest Bragg peak is over half a perfect crystal's. Glassy ones have 0.15 to 0.4 of it, and some lie between.", "The hybrid's gaps of these glasses can miss those of real films by about 2 eV either way. Silica's is 9.9 eV against a measured 8.9 (Afanas'ev and Stesmans, 2000), and MgO's barriers on GaN are 2.3 eV for holes and 0.1 for electrons, against a measured 1.2 and 2.8 (Supardan and colleagues, 2019)."], "quench_ps": 14.1, "partly_crystallised": false, "density_g_cm3": 5.094, "optical_permittivity_zz": 3.958, "gap_ev": {"r2scan": 4.349, "hse06": 5.321, "dielectric_dependent_pbe0": 6.096, "dielectric_dependent_pbe0_with_vibrations": 5.795}, "cations": {"Y": {"anions_around": 6.406, "median_bond_angstrom": 2.295}, "Zr": {"anions_around": 5.875, "median_bond_angstrom": 2.097}}, "largest_force_left_ev_angstrom": 0.035, "structure_from_learned_potential": {"lattice_angstrom": [[11.523, 0.0, 0.0], [0.0, 11.523, 0.0], [0.0, 0.0, 11.523]], "sites_fractional": [["Y", 0.4762, 0.149, 0.6312], ["Y", 0.3432, 0.0277, 0.2183], ["O", 0.7027, 0.6796, 0.2407], ["Zr", 0.0743, 0.4765, 0.2219], ["O", 0.5319, 0.499, 0.4856], ["O", 0.8716, 0.7728, 0.3788], ["O", 0.6851, 0.1981, 0.1931], ["Y", 0.6935, 0.6065, 0.0542], ["O", 0.6433, 0.8017, 0.4665], ["Zr", 0.6988, 0.8482, 0.3088], ["Y", 0.5399, 0.3076, 0.1191], ["O", 0.6153, 0.2759, 0.9496], ["Zr", 0.809, 0.0792, 0.1619], ["Y", 0.5258, 0.6986, 0.8088], ["Y", 0.5172, 0.396, 0.8375], ["Y", 0.8846, 0.1363, 0.477], ["O", 0.9243, 0.4059, 0.1561], ["O", 0.8661, 0.2614, 0.8334], ["O", 0.0087, 0.546, 0.3901], ["O", 0.6561, 0.4511, 0.1698], ["O", 0.0309, 0.0163, 0.3454], ["Y", 0.0844, 0.4124, 0.5111], ["Y", 0.0833, 0.1764, 0.2423], ["O", 0.4885, 0.2485, 0.4737], ["Y", 0.7017, 0.1613, 0.8394], ["O", 0.3031, 0.0777, 0.608], ["O", 0.5418, 0.9007, 0.2478], ["Y", 0.3742, 0.5646, 0.5669], ["Zr", 0.8561, 0.6146, 0.3199], ["O", 0.7226, 0.2443, 0.4363], ["O", 0.2061, 0.1003, 0.1048], ["O", 0.8153, 0.0389, 0.6329], ["O", 0.9721, 0.4794, 0.8706], ["O", 0.0503, 0.0981, 0.5955], ["Y", 0.8597, 0.6556, 0.7621], ["O", 0.1268, 0.8649, 0.6043], ["Y", 0.0416, 0.6867, 0.999], ["Y", 0.18, 0.0062, 0.4765], ["O", 0.9152, 0.3149, 0.5547], ["O", 0.1074, 0.3542, 0.7002], ["O", 0.9882, 0.546, 0.6402], ["O", 0.9627, 0.634, 0.1797], ["Y", 0.0393, 0.707, 0.5363], ["Y", 0.1807, 0.1735, 0.7224], ["O", 0.4187, 0.43, 0.2378], ["O", 0.3998, 0.6795, 0.3967], ["O", 0.1204, 0.7728, 0.3687], ["Y", 0.6657, 0.3887, 0.5488], ["O", 0.2036, 0.6382, 0.6271], ["O", 0.2411, 0.1409, 0.3469], ["O", 0.7036, 0.7947, 0.7886], ["O", 0.401, 0.3789, 0.9942], ["O", 0.7676, 0.4862, 0.696], ["Y", 0.7857, 0.3417, 0.2753], ["O", 0.7354, 0.0413, 0.9954], ["Y", 0.266, 0.2444, 0.994], ["Y", 0.079, 0.0119, 0.9765], ["O", 0.2075, 0.5942, 0.2114], ["O", 0.753, 0.4925, 0.3907], ["O", 0.3548, 0.1925, 0.823], ["Y", 0.5473, 0.5582, 0.3071], ["O", 0.6282, 0.787, 0.012], ["O", 0.6024, 0.5532, 0.9051], ["Y", 0.14, 0.5314, 0.7783], ["O", 0.4038, 0.8082, 0.9043], ["O", 0.5545, 0.0129, 0.5184], ["O", 0.1094, 0.2017, 0.9013], ["O", 0.1492, 0.3703, 0.0895], ["O", 0.4217, 0.5402, 0.748], ["Y", 0.2346, 0.7962, 0.7432], ["Y", 0.332, 0.5328, 0.0793], ["Y", 0.9944, 0.8569, 0.2515], ["Zr", 0.2718, 0.7414, 0.2953], ["O", 0.9578, 0.1325, 0.0804], ["O", 0.0687, 0.8527, 0.0788], ["O", 0.1202, 0.3472, 0.3303], ["O", 0.9003, 0.1938, 0.2894], ["O", 0.8862, 0.7913, 0.6298], ["O", 0.6016, 0.2822, 0.7038], ["O", 0.3161, 0.9074, 0.377], ["O", 0.3097, 0.8364, 0.158], ["O", 0.8465, 0.6996, 0.96], ["Y", 0.4583, 0.8499, 0.4835], ["Y", 0.3438, 0.3069, 0.3681], ["Y", 0.6897, 0.9079, 0.6306], ["Zr", 0.4698, 0.828, 0.0784], ["O", 0.4508, 0.1826, 0.238], ["O", 0.4379, 0.0032, 0.0418], ["O", 0.2735, 0.416, 0.5091], ["O", 0.4697, 0.6541, 0.1353], ["O", 0.2046, 0.5925, 0.9492], ["O", 0.4206, 0.777, 0.6544], ["Y", 0.5917, 0.1283, 0.3642], ["Y", 0.9748, 0.9457, 0.696], ["O", 0.9221, 0.9402, 0.878], ["O", 0.0579, 0.7187, 0.8071], ["Y", 0.4033, 0.0043, 0.8623], ["Zr", 0.909, 0.3852, 0.7163], ["Y", 0.9758, 0.3171, 0.985], ["Zr", 0.7772, 0.8719, 0.957], ["O", 0.5697, 0.027, 0.7645], ["O", 0.7575, 0.0135, 0.3373], ["O", 0.2009, 0.9746, 0.8266], ["O", 0.8202, 0.8951, 0.1501]]}, "structure_after_r2scan": {"lattice_angstrom": [[11.437, 0.121, -0.125], [0.121, 11.536, -0.151], [-0.125, -0.151, 11.366]], "sites_fractional": [["Y", 0.4768, 0.1442, 0.6336], ["Y", 0.3448, 0.0396, 0.2267], ["O", 0.693, 0.6868, 0.24], ["Zr", 0.071, 0.4814, 0.2144], ["O", 0.4986, 0.4724, 0.4478], ["O", 0.8696, 0.7742, 0.3825], ["O", 0.6877, 0.2048, 0.2024], ["Y", 0.7181, 0.6073, 0.059], ["O", 0.6318, 0.8002, 0.4641], ["Zr", 0.6897, 0.8558, 0.3112], ["Y", 0.5483, 0.3161, 0.1164], ["O", 0.6376, 0.2807, 0.9519], ["Zr", 0.8107, 0.0814, 0.1692], ["Y", 0.5391, 0.6939, 0.8099], ["Y", 0.5366, 0.3958, 0.8396], ["Y", 0.8789, 0.1328, 0.4884], ["O", 0.9357, 0.3822, 0.1617], ["O", 0.8728, 0.2582, 0.8258], ["O", 0.0053, 0.5442, 0.3846], ["O", 0.6661, 0.4574, 0.1769], ["O", 0.0349, 0.0103, 0.3381], ["Y", 0.0852, 0.4079, 0.5069], ["Y", 0.0832, 0.1792, 0.2543], ["O", 0.4826, 0.2453, 0.4818], ["Y", 0.7135, 0.1522, 0.8345], ["O", 0.3188, 0.034, 0.6208], ["O", 0.54, 0.9214, 0.2403], ["Y", 0.3767, 0.5726, 0.5617], ["Zr", 0.8429, 0.6155, 0.3284], ["O", 0.7161, 0.2526, 0.4467], ["O", 0.2031, 0.1118, 0.1154], ["O", 0.8158, 0.0414, 0.6496], ["O", 0.9721, 0.4788, 0.8713], ["O", 0.0503, 0.0873, 0.5967], ["Y", 0.8617, 0.6573, 0.7585], ["O", 0.1294, 0.8547, 0.6083], ["Y", 0.0458, 0.6785, 0.0002], ["Y", 0.178, 0.9922, 0.4774], ["O", 0.9222, 0.3122, 0.5473], ["O", 0.1066, 0.3438, 0.7003], ["O", 0.9863, 0.5411, 0.6353], ["O", 0.9316, 0.6176, 0.1718], ["Y", 0.044, 0.7046, 0.5336], ["Y", 0.1783, 0.1635, 0.7251], ["O", 0.4138, 0.4412, 0.2181], ["O", 0.3957, 0.6871, 0.4003], ["O", 0.129, 0.7678, 0.3661], ["Y", 0.6362, 0.3968, 0.5555], ["O", 0.2046, 0.6292, 0.635], ["O", 0.2421, 0.1447, 0.3662], ["O", 0.7036, 0.7895, 0.7866], ["O", 0.4053, 0.3767, 0.9791], ["O", 0.763, 0.4853, 0.7015], ["Y", 0.7893, 0.3446, 0.294], ["O", 0.7314, 0.0427, 0.0029], ["Y", 0.2766, 0.2395, 0.9962], ["Y", 0.0818, 0.008, 0.9879], ["O", 0.1822, 0.6159, 0.1728], ["O", 0.7421, 0.5037, 0.4087], ["O", 0.3532, 0.1844, 0.8179], ["Y", 0.5377, 0.5695, 0.2982], ["O", 0.6261, 0.7844, 0.0157], ["O", 0.5863, 0.5566, 0.9337], ["Y", 0.135, 0.5215, 0.7729], ["O", 0.4045, 0.8076, 0.9002], ["O", 0.5602, 0.0138, 0.5157], ["O", 0.1154, 0.1928, 0.9044], ["O", 0.1578, 0.3931, 0.0655], ["O", 0.5002, 0.526, 0.7011], ["Y", 0.2336, 0.7782, 0.7648], ["Y", 0.3265, 0.5338, 0.064], ["Y", 0.992, 0.849, 0.2543], ["Zr", 0.2808, 0.7491, 0.2756], ["O", 0.9568, 0.1315, 0.086], ["O", 0.0606, 0.845, 0.0791], ["O", 0.1403, 0.3584, 0.3197], ["O", 0.901, 0.193, 0.3045], ["O", 0.885, 0.7935, 0.6274], ["O", 0.6095, 0.2707, 0.7056], ["O", 0.3189, 0.9081, 0.3716], ["O", 0.299, 0.8633, 0.1484], ["O", 0.8511, 0.702, 0.9569], ["Y", 0.4458, 0.8596, 0.5028], ["Y", 0.3518, 0.3275, 0.3685], ["Y", 0.6982, 0.9039, 0.6294], ["Zr", 0.4621, 0.8402, 0.0731], ["O", 0.449, 0.1984, 0.2341], ["O", 0.427, 0.012, 0.03], ["O", 0.2717, 0.4182, 0.5213], ["O", 0.4293, 0.678, 0.1561], ["O", 0.2303, 0.6161, 0.9131], ["O", 0.4159, 0.7627, 0.6623], ["Y", 0.5905, 0.1341, 0.3659], ["Y", 0.9826, 0.9389, 0.7066], ["O", 0.9161, 0.9442, 0.8854], ["O", 0.0472, 0.7176, 0.808], ["Y", 0.4011, 0.996, 0.8435], ["Zr", 0.9055, 0.3829, 0.7119], ["Y", 0.9814, 0.3113, 0.9817], ["Zr", 0.7753, 0.8736, 0.9645], ["O", 0.5752, 0.0189, 0.763], ["O", 0.7585, 0.016, 0.3474], ["O", 0.1875, 0.9665, 0.8286], ["O", 0.8164, 0.8956, 0.1546]]}, "run_times": ["r²SCAN and HSE06 on the channel's crystal in our DFT code (8 atoms): 8 s on 16 vCPUs (Intel Xeon).", "melt, quench and vibrations of the glass with PET-MAD, 6 runs (104 atoms): 812 to 2,100 s each on 4 vCPUs (AMD EPYC, Intel Xeon).", "r²SCAN relaxation of the glass in our DFT code, 6 runs (104 atoms): 89 to 534 s each on 16 vCPUs (AMD EPYC).", "levels of the glass in our DFT code, once with HSE06 and twice with dielectric-dependent PBE0, 6 runs (104 atoms): 220 to 393 s each on 16 vCPUs (AMD EPYC).", "melt and quench of the insulator on the channel with PET-MAD, 10 runs (271 atoms): 787 to 5,941 s each on 16 vCPUs (AMD EPYC, Intel Xeon).", "r²SCAN relaxation of the stack in our DFT code, 10 runs (367 atoms): 215 to 687 s each on 16 vCPUs (AMD EPYC, Intel Xeon)."]}